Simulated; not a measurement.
{"formula": "CuZn(OH)3Cl", "space_group": "P2_1/m", "property": "magnetic ground state among collinear orders", "method": {"name": "r²SCAN+rVV10", "program": "dft", "known_error": "On insulators without a U in our tests, it told rightly whether a magnet has a net moment or is an antiferromagnet in 124 of 135, missed measured ordered moments by 0.4 μB on average, and gave an order to 9 of 22 that really have none. Its competing phases and elements may have used one too. Put on one zero, their energies agreed within 0.13 meV per atom in nine of ten, but about one magnetic run in fifty ended in another state."}, "notes": ["The moments are spins alone, and a site's is that within a sphere whose radius is about 0.4 of its atom's shortest bond.", "A label such as O1 counts that element's sites, in the structure's order.", "Without a U, the gap in r²SCAN+rVV10 of a compound with moments on an open d shell can be several times too narrow."], "caution": "Some of these results are doubtful; see the notes after them.", "values": {"magnetic_order": "antiferromagnetic", "kind_of_order_is_decided_in_this_method": true, "net_moment_μB_per_formula_unit": 0.0, "site_moments_μB": {"Cu": [0.69, -0.69], "O1": [0.07, -0.07], "O2": [0.03, -0.03]}, "list_of_orders": [{"order": "the ground state's order (spins opposed in none of the Cu–Cu pairs at 3.16 Å, all at 5.47 Å and none at 5.66 Å)", "energy_meV_per_magnetic_atom": -1.0}, {"order": "spins opposed in none of the Cu–Cu pairs at 3.16 Å, all at 5.47 Å and all at 5.66 Å", "energy_meV_per_magnetic_atom": -1.0}, {"order": "spins opposed in all of the Cu–Cu pairs at 3.16 Å, none at 5.47 Å and all at 5.66 Å", "energy_meV_per_magnetic_atom": -0.5}, {"order": "spins opposed in all of the Cu–Cu pairs at 3.16 Å, none at 5.47 Å and none at 5.66 Å", "energy_meV_per_magnetic_atom": -0.4}, {"order": "parallel spins", "energy_meV_per_magnetic_atom": 0}]}, "structure": {"cell": {"a": 5.465, "b": 6.329, "c": 5.662, "beta": 91.62}, "sites": [["Cu", "2a", 0, 0, 0], ["Zn", "2e", 0.4902, 0.25, 0.0259], ["O", "2e", 0.1372, 0.25, 0.8464], ["O", "4f", 0.3213, 0.5169, 0.1554], ["H", "2e", 0.0978, 0.25, 0.6783], ["H", "4f", 0.3095, 0.5477, 0.3228], ["Cl", "2e", 0.7996, 0.25, 0.3582]], "relaxed_in": "r²SCAN+rVV10", "starting_structure": "a calculated one from the Materials Project"}, "ground_state": {"method": "r²SCAN+rVV10", "program": "dft", "energy_above_hull_meV_per_atom": 1}, "notes_on_the_results": {"notes": ["By their coarse meshes of k-points, the list's energies can be several meV off.", "Spins are parallel out to 3.16 Å, and opposed in all of the Cu–Cu pairs at 5.47 Å and in none at 5.66 Å. The spins form alternating (100) layers, 5.5 Å apart.", "This is the lowest state found from 13 collinear starts. The list's distances and energies, per Cu, are from rougher runs with fewer k-points, on the structure relaxed from parallel spins. With the full k-points, and relaxed only where that promised a gain, this state lies 1.0 meV per Cu below parallel spins. Relaxing this order promised next to no gain, so its structure is the one to which the parallel start relaxed. The list leaves out further states, from −0.3 up."]}}